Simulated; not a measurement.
{"formula": "ZnMoN2", "space_group": "P6_3mc", "property": "surface energy and work function", "of": {"face": "(1 0 -1 0)", "termination": "ZnMoN2, with ZnMoN2 at 0.84 Å beneath it as cut"}, "method": {"name": "r²SCAN on a slab", "program": "dft", "known_error": "In our r²SCAN tests, work functions were 0.2 eV too low on average and up to 0.7 (37 faces of 16 crystals), and five elements' mean surface energies within 21% of measurement; compounds' are untested."}, "notes": ["The surface stress is rough: in our test on one face of a metal, it went from 0.8 to 1.9 N/m with the mesh and the thickness.", "The slab is bare and stoichiometric. A learned potential (PET-OMat) chose its cut and starting positions, from which r²SCAN relaxed it, with its middle held. A reconstruction may have been missed, and no other thickness was tried."], "caution": "The crystal's structure or ground state is in some doubt; see the notes after the results.", "values": {"surface_energy_J_per_m2": 2.6, "work_function_eV": 4.81, "tensile_surface_stress_averaged_over_directions_N_per_m": 2.8, "outer_atoms_move_out_from_slab_middle_A": {"Zn": 0.62, "Mo": -0.11, "N": {"least": -0.15, "greatest": -0.02}}}, "structure": {"cell": {"a": 2.915, "c": 11.409}, "sites": [["Zn", "2b", "1/3", "2/3", 0], ["Mo", "2b", "1/3", "2/3", 0.2294], ["N", "2b", "1/3", "2/3", 0.6125], ["N", "2b", "1/3", "2/3", 0.8355]], "relaxed_in": "r²SCAN", "starting_structure": "a calculated one from the Materials Project", "slab": {"atoms": 40, "thickness_A": 12.6, "surface_cell": {"a": 2.92, "b": 11.41, "gamma": 90.0}}}, "ground_state": {"method": "r²SCAN", "program": "dft", "energy_above_hull_meV_per_atom": 8, "magnetic_order": "none"}, "notes_on_the_results": {"notes": ["The cut breaks 12.0 Mo–Mo (2.92 Å), 12.0 Mo–N (2.07 to 2.15 Å) and 6.0 Zn–N (2.12 Å) bonds per nm², for the two new faces together.", "The remaining notes are on the crystal's structure and ground state.", "In r²SCAN, a gap as narrow as this crystal's is often half the real one, or less."]}, "run_times": {"this_property": ["The learned potential PET-OMat, first guess at the structure, which DFT may not use (8 atoms): 9 s on 4 vCPUs (AMD EPYC).", "The learned potential PET-OMat, screening and relaxations of candidate slabs, 3 runs (at most 128 atoms): from 74 s (1 face) to 9.7 min (14 faces) on 16 vCPUs (AMD EPYC), summing to 13 min.", "r²SCAN relaxation in a fixed cell, 2 runs (8 atoms, 169 k-points, cell with vacuum): 14 s (5 steps) and 14 s (4 steps) on 4 vCPUs (AMD EPYC).", "r²SCAN relaxation in a fixed cell, 3 runs (40 atoms, 52 k-points, cell with vacuum, 6 steps): 58 s to 2.8 min each on 16 vCPUs (AMD EPYC), summing to 5.4 min.", "r²SCAN single point, 5 runs (8 atoms): from 14 s (361 k-points, cell with vacuum) to 89 s (2,565 k-points) on 4 vCPUs (AMD EPYC), summing to 3.1 min.", "r²SCAN single point, 3 runs (40 atoms, 95 k-points, cell with vacuum): 65 to 91 s each on 16 vCPUs (AMD EPYC), summing to 4.0 min.", "Together these used 6.2 vCPU-hours.", "These runs were for 5 cuts of its faces together."]}}